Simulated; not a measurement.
{"formula": "CoAs3", "space_group": "Im-3", "property": "the paramagnet's gap, local moments and mass enhancement, from its d electrons' repulsion", "method": {"name": "DFT+DMFT, starting from the crystal as relaxed in r²SCAN", "program": "w2dynamics 1.1.5; Quantum ESPRESSO 7.5; TRIQS 4.0.2", "settings": {"double_counting": "fixed", "kelvin": 600, "anion_u": true}, "run_in": "r²SCAN+DMFT at 600 K with a fixed double counting", "by_quantity": ["band gap: r²SCAN+DMFT at 600 K with a fixed double counting, paramagnetic"], "in_general": "Dynamical mean-field theory solves open d shells' density–density repulsion by quantum Monte Carlo, without magnetic order, spin–orbit coupling or correlations between atoms. It starts from DFT, with a fixed U lowering anions' p levels. U is from linear response (±0.5 eV), and J 70% of the atom's. Gaps are mostly within 1 eV of measurement (Fe₂O₃'s is nearly doubled), γ within about threefold. Some Mott insulators stay metallic. Its bands are r²SCAN's, or PBEsol's if that loop fails, lets a d count run away or loses a high spin. In our tests its gaps on r²SCAN's and PBEsol's bands differed by up to about 0.8 eV, either way. On r²SCAN's its γ was lower in 9 of 10 metals, typically by 15%, and so further below measurement in 8. On r²SCAN's bands over a third of the high-spin oxides of Mn, Fe and Co didn't settle, and so got no values. On PBEsol's, the fluoride MnF₂'s gap is 2 to 4 eV too narrow. Quantum ESPRESSO gives the bands and U. TRIQS gives the orbitals and lattice sums, and w2dynamics the Monte Carlo, which TRIQS repeats. Our own scripts run the loop, fit the self-energy, and derive gaps, masses and γ.", "caveats": ["Hund's coupling, the double counting and the use of a U on anions were chosen here to suit measured gaps, masses and heat capacities, perhaps including this crystal's."]}, "notes": ["DFT+DMFT of the paramagnet at 600 K, by w2dynamics and TRIQS on Quantum ESPRESSO's r²SCAN bands without spin (with a GGA's pseudopotentials). The p levels are lowered by a fixed U, from linear response in other compounds: 2 eV on As. The d shells have U from linear response in PBEsol and J at 70% of the free atom's: 7.9 and 0.88 eV for Co. The double counting is fixed at the bands' own d counts, which holds the shells near those, in place of the density's feedback."], "caution": "Some of these results are doubtful; see the notes after them.", "values": {"paramagnet's_state_by_DMFT_(insulator_semimetal_bad_metal_damped_metal_or_Fermi_liquid)": "semimetal", "paramagnet's_gap_by_DMFT_in_eV": 0, "magnetic_ions'_share_of_the_states_at_the_poorer_edge_of_the_gap_by_DMFT_taken_as_0_if_there_is_no_gap_or_a_wide_band_sets_it_in_%": 0, "mass_enhancement_by_DMFT": null, "electronic_heat_capacity_coefficient_γ_by_DMFT_per_formula_unit_in_mJ/(mol_K²)": null, "paramagnet's_largest_lasting_local_moment_along_one_axis_by_DMFT_in_μB": 0, "largest_instantaneous_local_moment_along_one_axis_by_DMFT_in_μB": 1.31}, "structure": {"cell": {"a": 8.201}, "sites": [["Co", "8c", 0.25, 0.25, 0.25], ["As", "24g", 0, 0.1507, 0.3418]], "relaxed_in": "r²SCAN", "starting_structure": "a measured one from the Crystallography Open Database"}, "notes_on_the_results": {"notes": ["The paramagnet has no gap. Within a few kT of the Fermi level it has 0.03 states per eV per atom, where the bands have a gap of 0.1 eV. That is a semimetal, or a gap too narrow to survive at 600 K, so no mass is given. A gap under 0.2 eV counts as none here.", "Co's d shell holds 8.02 electrons with its share of the bonds (7.98 in the bands), and that number fluctuates by ±0.77. Electrons in each orbital, lowest level first: t₂g 1.86 × 2; t₂g 1.85; eg 1.22 × 2.", "Co's moment is 1.31 μB at any instant, as a root mean square along one axis, and 0.00 μB of that lasts rather than being screened. Independent electrons with these occupations would have 1.16 μB at any instant. Its d states peak at about −1.8 and +0.6 eV from the Fermi level. Peaks that lie over 1 eV away are rough, and may merge. A broad band may give none, though it holds many states. A lasting moment is the square root of the spin's correlation over an imaginary time of ħ/2kT. In a Fermi liquid it shrinks on cooling, and under about 0.15 μB it can't be told from zero."], "on_the_method": {"caveats": ["The paramagnet has no gap. Within a few kT of the Fermi level it has 0.03 states per eV per atom, where the bands have a gap of 0.1 eV. That is a semimetal, or a gap too narrow to survive at 600 K, so no mass is given."]}}, "run_times": {"this_calculation": ["Quantum ESPRESSO, DFPT@PBEsol linear-response Hubbard U with its ground state (16 atoms, 1 perturbed atom, coarse k- and q-meshes): 1.8 min on 16 vCPUs (AMD EPYC)."]}}